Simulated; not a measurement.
{"formula": "Zr8C3As2N3", "space_group": "P-3m1", "property": "relaxed structure and formation energy", "method": {"name": "r²SCAN", "program": "dft", "known_error": "On compounds other than oxides and halides in our tests, it missed measured formation enthalpies by 0.06 eV per atom and volumes by 1.6% on average. Its competing phases and elements may have used any of our builds. Put on one zero, their energies agreed within 0.13 meV per atom in nine of ten, but about one magnetic run in fifty ended in another state."}, "notes": ["A learned potential took the relaxation's first steps, and DFT finished it. No distortion of lower symmetry was looked for, except any that an order of spins or orbitals brings, so the crystal may be unstable against one.", "The hull is built from a list of measured and predicted phases of these elements, in the same method. Most of those were relaxed by a learned potential and then loosely by DFT, which in a few left the potential's cell as it was.", "In our tests the cohesive energies of 22 transition metals missed by 0.4 eV per atom on average, and a compound carries its elements' errors in proportion.", "The states at the Fermi level are averaged over about 0.1 eV.", "A label such as Zr1 counts that element's sites, in the structure's order.", "Our list of phases has no other structure of this formula, so none was compared."], "structure": {"cell": {"a": 3.377, "c": 23.161}, "sites": [["Zr", "2c", 0, 0, 0.17], ["Zr", "2c", 0, 0, 0.336], ["Zr", "2d", "1/3", "2/3", 0.0566], ["Zr", "2d", "1/3", "2/3", 0.4429], ["C", "1a", 0, 0, 0], ["C", "2d", "1/3", "2/3", 0.8811], ["As", "2d", "1/3", "2/3", 0.2542], ["N", "1b", 0, 0, 0.5], ["N", "2d", "1/3", "2/3", 0.6104]], "relaxed_in": "r²SCAN", "before_relaxation": {"source": "a calculated one from the Open Quantum Materials Database", "space_group": "P-3m1", "cell": {"a": 3.375, "c": 23.347}, "sites": [["Zr", "2c", 0, 0, 0.1687], ["Zr", "2c", 0, 0, 0.3359], ["Zr", "2d", "1/3", "2/3", 0.0562], ["Zr", "2d", "1/3", "2/3", 0.4428], ["C", "1a", 0, 0, 0], ["C", "2d", "1/3", "2/3", 0.8825], ["As", "2d", "1/3", "2/3", 0.2531], ["N", "1b", 0, 0, 0.5], ["N", "2d", "1/3", "2/3", 0.6109]]}}, "values": {"formation_energy_eV_per_atom": -1.386, "energy_above_hull_meV_per_atom": 97, "cohesive_energy_eV_per_atom": 6.92, "band_gap_eV": 0.0, "states_at_fermi_level_per_eV_per_atom": 0.21, "unenhanced_sommerfeld_coefficient_mJ_per_K2_per_mol_of_atoms": 0.5, "density_g_per_cm3": 6.95, "volume_Å3_per_atom": 14.3, "magnetic_order": "none", "dimensions_of_bonding": 3, "is_polar": false, "nearest_neighbours_Å": {"Zr–C": 2.28, "Zr–N": 2.31, "Zr–As": 2.72}, "neighbours": {"Zr1": "3 C at 2.28 Å, 3 As at 2.76 Å and 9 Zr (3 at 3.27 and 6 at 3.38 Å) [ZrC₃As₃ octahedron, angles 76 to 95°]", "Zr2": "3 N at 2.31 Å, 3 As at 2.72 Å and 9 Zr (3 at 3.15 and 6 at 3.38 Å) [ZrN₃As₃ octahedron, angles 77 to 94°]", "Zr3": "6 C (3 at 2.35 and 3 at 2.43 Å) and 12 Zr (6 at 3.27 and 6 at 3.38 Å) [ZrC₆ octahedron]", "Zr4": "6 N (3 at 2.31 and 3 at 2.36 Å) and 12 Zr (3 at 3.15, 3 at 3.29 and 6 at 3.38 Å) [ZrN₆ octahedron, angles 87 to 94°]", "C1 and C2": "6 Zr at 2.28 to 2.43 Å", "As": "6 Zr (3 at 2.72 and 3 at 2.76 Å)", "N1": "6 Zr at 2.36 Å", "N2": "6 Zr at 2.31 Å"}, "lowest_mixture_of_other_formulas": [{"formula": "Zr2CN", "space_group": "I4_1/amd", "share_of_atoms": 0.75, "formation_energy_eV_per_atom": -1.534, "structure_is_from": "our own calculations"}, {"formula": "ZrAs", "space_group": "P6_3/mmc", "share_of_atoms": 0.25, "formation_energy_eV_per_atom": -1.332, "structure_is_from": "the Materials Project"}], "energy_above_that_mixture_meV_per_atom": 97}, "notes_on_the_results": {"notes": ["Through its 0 to 6 C, 0 to 3 As and 0 to 6 N, each Zr shares a face with 0 to 1 Zr, edges with 9 to 12 Zr, and corners with 6 to 9 Zr (Zr–C/As/N–Zr 138 to 180°).", "The formation energy is relative to ω-Zr (lower in r²SCAN than its usual form), graphite, black As (not its usual form) and N₂ molecules.", "No lower state came from starting with parallel spins."]}, "run_times": {"relaxation_and_ground_state": ["The learned potential PET-MAD, first guess at the structure, which DFT may not use (16 atoms): 18 s on 4 vCPUs (AMD EPYC).", "r²SCAN single point, 2 runs (16 atoms): 15 s (225 k-points, light settings) and 20 s (49 k-points, spin-polarised) on 4 vCPUs (Intel Xeon).", "r²SCAN single point, 3 runs (16 atoms): from 8 s (450 k-points) to 12 s (225 k-points, spin-polarised, light settings) on 16 vCPUs (Intel Xeon), summing to 32 s.", "r²SCAN relaxation (16 atoms, 225 k-points, 5 steps): 15 s on 16 vCPUs (Intel Xeon).", "r²SCAN single point with band energies (16 atoms, 288 k-points, bands at 141 k-points): 18 s on 16 vCPUs (Intel Xeon).", "Together these used 21 vCPU-minutes."]}}